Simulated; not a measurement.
{"formula": "Rb3Ac2ScS6", "space_group": "C2/m", "property": "electric field gradients and quadrupole couplings", "method": {"name": "r²SCAN+rVV10", "program": "dft", "known_error": "In our tests on 74 crystals, 83 quadrupole couplings of various elements lay typically 10% from the measured ones, and within 25% four times in five, though small ones can be far off."}, "notes": ["The gradients are for atoms at rest. Vzz is the tensor's principal value of largest size. A coupling is the size of eQVzz/h, for the isotope's tabulated quadrupole moment Q (Stone, IAEA, INDC(NDS)-0833, 2021). A site's number counts its element's sites in the structure's order.", "We haven't compared a gradient at Ac with measurement, so the known error doesn't cover it.", "The values leave out spin–orbit coupling.", "The remaining notes are on the crystal's structure and ground state.", "The gap in r²SCAN+rVV10 is typically 20 to 30% too narrow, by our tests."], "values": {"sites": {"Rb1": {"Vzz_1e21_V_per_m2": -6.71, "asymmetry": 0.26, "isotope": "87Rb", "quadrupole_coupling_size_MHz": 21.7, "highest_NQR_line_MHz": 10.9}, "Rb2": {"Vzz_1e21_V_per_m2": -5.56, "asymmetry": 0.06, "isotope": "87Rb", "quadrupole_coupling_size_MHz": 17.9, "highest_NQR_line_MHz": 8.97}, "Sc": {"Vzz_1e21_V_per_m2": 0.19, "asymmetry": 0.03, "Vzz_axis": "at 55° to its shortest bond (to S)", "isotope": "45Sc", "quadrupole_coupling_size_MHz": 1.01, "highest_NQR_line_MHz": 0.217}, "Ac": {"Vzz_1e21_V_per_m2": 19.2, "asymmetry": 0.01}, "S1": {"Vzz_1e21_V_per_m2": 2.82, "asymmetry": 0.02, "isotope": "33S", "quadrupole_coupling_size_MHz": 4.72, "highest_NQR_line_MHz": 2.36}, "S2": {"Vzz_1e21_V_per_m2": 2.8, "asymmetry": 0.04, "isotope": "33S", "quadrupole_coupling_size_MHz": 4.7, "highest_NQR_line_MHz": 2.35}}}, "structure": {"cell": {"a": 7.347, "b": 12.721, "c": 8.003, "beta": 107.88}, "sites": [["Rb", "2a", 0, 0, 0], ["Rb", "4g", 0, 0.3309, 0], ["Sc", "2d", 0, 0.5, 0.5], ["Ac", "4h", 0, 0.1664, 0.5], ["S", "4i", 0.2646, 0, 0.6982], ["S", "8j", 0.217, 0.3489, 0.6977]], "relaxed_in": "r²SCAN+rVV10", "starting_structure": "a calculated one from the Alexandria database"}, "ground_state": {"method": "r²SCAN+rVV10", "program": "dft", "energy_above_hull_meV_per_atom": 42, "magnetic_order": "none"}, "run_times": {"this_property": ["r²SCAN+rVV10 single point with electric field gradients (12 atoms, 5×5×5 k-mesh): 14 s on 16 vCPUs (Intel Xeon)."]}}